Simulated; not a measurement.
{"series": "Core levels after adsorption of HCOOH on bare oxides", "what_changes": "the oxide", "about": "These values are gathered from the members' own records, and the series may have further members that aren't given here. A pair of members is compared in the methods that have both. The methods disagree on it if two put it in opposite orders, each by more than any stated margin, and it's otherwise too close to tell if one is within that margin. Signs are counted likewise. A percentage is null where the mean size is within the margin. Agreement between methods doesn't show that they're right.", "quantities": [{"quantity": "O 1s binding energy from the clean face's vacuum level, in eV", "methods_and_checks": ["Plane-wave PAW DFT in VASP 6.6.1, as the difference of total energies with and without a core hole, corrected on a surface for the hole's periodic images. Each functional takes the same structure, which r²SCAN+rVV10 in our DFT code relaxed, mostly from a learned potential's proposal. Each element's binding energies are tied to one measured line, so the functionals' agreement on their size shows little, and it's their changes between members that test them. The runs have a frozen core, and on our test molecules r²SCAN's 2p shifts of Al, Si, P and S were on average 6 to 7% larger than all-electron PySCF's, by up to 0.6 eV, and some metals' were off by as large a share or more. A small shift whose initial- and final-state parts nearly cancel can be off by a larger one. A member with unlike atoms of an element gives the sort that its note names. Unless the quantity names an element, that atom can be of another element from one member to the next, as the one that binds comes first. Outside metals each face has its own zero, its vacuum level, so a change of binding energy between faces includes that of their potentials, and spectra wouldn't show it as it stands. Members can differ in their site and coverage, and their own records have the known errors."], "members": [{"member": "bare MgO(100)", "note": "1s of O in HCOOH, bonded to C, and to Mg of the surface", "r²SCAN": 535.08, "HSE06": 534.95, "PBEsol": 535.21}, {"member": "bare α-Al₂O₃(0001)", "note": "1s of O in HCOOH, bonded to C, and to Al of the surface; its own record has a doubt. Its energy was slow to settle, probably as electrons drifted into a level that the hole pulls down, so every functional's value may include some or all of that transfer. Its values, but for PBEsol's, are from a second start, which stops sooner, with less transfer of electrons, and where a transfer is real the first may be the better.", "HSE06": 539.66, "PBEsol": 539.53}, {"member": "bare anatase TiO₂(101)", "note": "1s of O in HCOOH, bonded to C, and to Ti of the surface", "r²SCAN": 538.29, "HSE06": 538.32, "PBEsol": 538.26}, {"member": "bare Cu₂O(111)", "note": "1s of O in HCOOH, bonded to C, and to Cu of the surface; its own record has a doubt; its sort is unchecked against measurements", "r²SCAN": 537.8, "HSE06": 537.78, "PBEsol": 537.86}, {"member": "bare wurtzite ZnO(10-10)", "note": "1s of O in HCOOH, bonded to C, and to Zn of the surface", "r²SCAN": 536.1, "HSE06": 536.0, "PBEsol": 536.19}, {"member": "bare β-Ga₂O₃(010)", "note": "1s of O in HCOOH, bonded to C, and to 2 Ga of the surface; its sort is unchecked against measurements", "r²SCAN": 537.44, "HSE06": 537.41, "PBEsol": 537.52}, {"member": "bare bixbyite Y₂O₃(111)", "note": "1s of O in HCOOH, bonded to C, and to Y of the surface; its sort is unchecked against measurements", "r²SCAN": 535.35, "HSE06": 535.31, "PBEsol": 535.45}, {"member": "bare monoclinic ZrO₂(-111)", "note": "1s of O in HCOOH, bonded to C, and to Zr of the surface; its sort is unchecked against measurements", "r²SCAN": 536.43, "HSE06": 536.42, "PBEsol": 536.52}, {"member": "bare bixbyite In₂O₃(111)", "note": "1s of O in HCOOH, bonded to C, and to 2 In of the surface", "r²SCAN": 535.82, "HSE06": 535.75, "PBEsol": 536.01}, {"member": "bare hexagonal La₂O₃(0001)", "note": "1s of O in HCOOH, bonded to C, and to 2 La of the surface; its own record has a doubt; its sort is unchecked against measurements. Its energy was slow to settle, as La₂O₃'s is without a hole too.", "r²SCAN": 535.16, "HSE06": 535.14, "PBEsol": 535.28}, {"member": "bare monoclinic HfO₂(-111)", "note": "1s of O in HCOOH, bonded to C, and to Hf of the surface; its sort is unchecked against measurements", "r²SCAN": 536.36, "HSE06": 536.32, "PBEsol": 536.47}]}, {"quantity": "shift from free HCOOH's O bonded to C, in eV", "methods_and_checks": ["Plane-wave PAW DFT in VASP 6.6.1, as the difference of total energies with and without a core hole, corrected on a surface for the hole's periodic images. Each functional takes the same structure, which r²SCAN+rVV10 in our DFT code relaxed, mostly from a learned potential's proposal. Each element's binding energies are tied to one measured line, so the functionals' agreement on their size shows little, and it's their changes between members that test them. The runs have a frozen core, and on our test molecules r²SCAN's 2p shifts of Al, Si, P and S were on average 6 to 7% larger than all-electron PySCF's, by up to 0.6 eV, and some metals' were off by as large a share or more. A small shift whose initial- and final-state parts nearly cancel can be off by a larger one. A member with unlike atoms of an element gives the sort that its note names. Unless the quantity names an element, that atom can be of another element from one member to the next, as the one that binds comes first. Outside metals each face has its own zero, its vacuum level, so a change of binding energy between faces includes that of their potentials, and spectra wouldn't show it as it stands. Members can differ in their site and coverage, and their own records have the known errors."], "members": [{"member": "bare MgO(100)", "note": "1s of O in HCOOH, bonded to C, and to Mg of the surface; counted from free HCOOH's O bonded to C", "r²SCAN": -3.8, "HSE06": -3.92, "PBEsol": -3.75}, {"member": "bare α-Al₂O₃(0001)", "note": "1s of O in HCOOH, bonded to C, and to Al of the surface; counted from free HCOOH's O bonded to C; its own record has a doubt. Its energy was slow to settle, probably as electrons drifted into a level that the hole pulls down, so every functional's value may include some or all of that transfer. Its values, but for PBEsol's, are from a second start, which stops sooner, with less transfer of electrons, and where a transfer is real the first may be the better.", "HSE06": 0.78, "PBEsol": 0.56}, {"member": "bare anatase TiO₂(101)", "note": "1s of O in HCOOH, bonded to C, and to Ti of the surface; counted from free HCOOH's O bonded to C", "r²SCAN": -0.59, "HSE06": -0.55, "PBEsol": -0.7}, {"member": "bare Cu₂O(111)", "note": "1s of O in HCOOH, bonded to C, and to Cu of the surface; counted from free HCOOH's O bonded to C; its own record has a doubt; its sort is unchecked against measurements", "r²SCAN": -1.08, "HSE06": -1.09, "PBEsol": -1.1}, {"member": "bare wurtzite ZnO(10-10)", "note": "1s of O in HCOOH, bonded to C, and to Zn of the surface; counted from free HCOOH's O bonded to C", "r²SCAN": -2.78, "HSE06": -2.88, "PBEsol": -2.77}, {"member": "bare β-Ga₂O₃(010)", "note": "1s of O in HCOOH, bonded to C, and to 2 Ga of the surface; counted from free HCOOH's O bonded to C; its sort is unchecked against measurements", "HSE06": -1.46}, {"member": "bare bixbyite Y₂O₃(111)", "note": "1s of O in HCOOH, bonded to C, and to Y of the surface; counted from free HCOOH's O bonded to C; its sort is unchecked against measurements", "r²SCAN": -3.53, "HSE06": -3.56, "PBEsol": -3.51}, {"member": "bare monoclinic ZrO₂(-111)", "note": "1s of O in HCOOH, bonded to C, and to Zr of the surface; counted from free HCOOH's O bonded to C; its sort is unchecked against measurements", "PBEsol": -2.44}, {"member": "bare bixbyite In₂O₃(111)", "note": "1s of O in HCOOH, bonded to C, and to 2 In of the surface; counted from free HCOOH's O bonded to C", "HSE06": -3.12, "PBEsol": -2.95}, {"member": "bare hexagonal La₂O₃(0001)", "note": "1s of O in HCOOH, bonded to C, and to 2 La of the surface; counted from free HCOOH's O bonded to C; its own record has a doubt; its sort is unchecked against measurements. Its energy was slow to settle, as La₂O₃'s is without a hole too.", "HSE06": -3.73, "PBEsol": -3.68}, {"member": "bare monoclinic HfO₂(-111)", "note": "1s of O in HCOOH, bonded to C, and to Hf of the surface; counted from free HCOOH's O bonded to C; its sort is unchecked against measurements", "r²SCAN": -2.52, "HSE06": -2.55, "PBEsol": -2.5}]}, {"quantity": "C 1s binding energy from the clean face's vacuum level, in eV", "methods_and_checks": ["Plane-wave PAW DFT in VASP 6.6.1, as the difference of total energies with and without a core hole, corrected on a surface for the hole's periodic images. Each functional takes the same structure, which r²SCAN+rVV10 in our DFT code relaxed, mostly from a learned potential's proposal. Each element's binding energies are tied to one measured line, so the functionals' agreement on their size shows little, and it's their changes between members that test them. The runs have a frozen core, and on our test molecules r²SCAN's 2p shifts of Al, Si, P and S were on average 6 to 7% larger than all-electron PySCF's, by up to 0.6 eV, and some metals' were off by as large a share or more. A small shift whose initial- and final-state parts nearly cancel can be off by a larger one. A member with unlike atoms of an element gives the sort that its note names. Unless the quantity names an element, that atom can be of another element from one member to the next, as the one that binds comes first. Outside metals each face has its own zero, its vacuum level, so a change of binding energy between faces includes that of their potentials, and spectra wouldn't show it as it stands. Members can differ in their site and coverage, and their own records have the known errors."], "members": [{"member": "bare MgO(100)", "note": "1s of C in HCOOH, bonded to H and 2 O, and to O of the surface", "r²SCAN": 293.22, "HSE06": 293.34, "PBEsol": 293.12}, {"member": "bare anatase TiO₂(101)", "note": "1s of C in HCOOH, bonded to H and 2 O; its own record has a doubt. Its energy was slow to settle, probably as electrons drifted into a level that the hole pulls down, so every functional's value may include some or all of that transfer.", "HSE06": 295.3, "PBEsol": 294.67}, {"member": "bare Cu₂O(111)", "note": "1s of C in HCOOH, bonded to H and 2 O; its own record has a doubt; its sort is unchecked against measurements. Its energy was slow to settle, probably as electrons drifted into a level that the hole pulls down, so every functional's value may include some or all of that transfer.", "r²SCAN": 293.04, "HSE06": 293.7, "PBEsol": 292.93}, {"member": "bare wurtzite ZnO(10-10)", "note": "1s of C in HCOOH, bonded to H and 2 O, and to O of the surface", "r²SCAN": 293.92, "HSE06": 294.07, "PBEsol": 293.78}, {"member": "bare β-Ga₂O₃(010)", "note": "1s of C in HCOOH, bonded to H and 2 O, and to O of the surface; its sort is unchecked against measurements", "r²SCAN": 294.78, "HSE06": 294.9, "PBEsol": 294.65}, {"member": "bare bixbyite Y₂O₃(111)", "note": "1s of C in HCOOH, bonded to H and 2 O, and to O of the surface; its sort is unchecked against measurements", "r²SCAN": 293.44, "HSE06": 293.61, "PBEsol": 293.32}, {"member": "bare monoclinic ZrO₂(-111)", "note": "1s of C in HCOOH, bonded to H and 2 O, and to O of the surface; its sort is unchecked against measurements", "r²SCAN": 294.45, "HSE06": 294.62, "PBEsol": 294.33}, {"member": "bare bixbyite In₂O₃(111)", "note": "1s of C in HCOOH, bonded to H and 2 O, and to O of the surface", "r²SCAN": 293.29, "HSE06": 293.34, "PBEsol": 293.26}, {"member": "bare hexagonal La₂O₃(0001)", "note": "1s of C in HCOOH, bonded to H and 2 O, and to O of the surface; its own record has a doubt; its sort is unchecked against measurements. Its energy was slow to settle, as La₂O₃'s is without a hole too.", "r²SCAN": 293.15, "HSE06": 293.35, "PBEsol": 293.03}, {"member": "bare monoclinic HfO₂(-111)", "note": "1s of C in HCOOH, bonded to H and 2 O, and to O of the surface; its sort is unchecked against measurements", "r²SCAN": 294.35, "HSE06": 294.54, "PBEsol": 294.22}]}, {"quantity": "shift from free HCOOH's C bonded to H and 2 O, in eV", "methods_and_checks": ["Plane-wave PAW DFT in VASP 6.6.1, as the difference of total energies with and without a core hole, corrected on a surface for the hole's periodic images. Each functional takes the same structure, which r²SCAN+rVV10 in our DFT code relaxed, mostly from a learned potential's proposal. Each element's binding energies are tied to one measured line, so the functionals' agreement on their size shows little, and it's their changes between members that test them. The runs have a frozen core, and on our test molecules r²SCAN's 2p shifts of Al, Si, P and S were on average 6 to 7% larger than all-electron PySCF's, by up to 0.6 eV, and some metals' were off by as large a share or more. A small shift whose initial- and final-state parts nearly cancel can be off by a larger one. A member with unlike atoms of an element gives the sort that its note names. Unless the quantity names an element, that atom can be of another element from one member to the next, as the one that binds comes first. Outside metals each face has its own zero, its vacuum level, so a change of binding energy between faces includes that of their potentials, and spectra wouldn't show it as it stands. Members can differ in their site and coverage, and their own records have the known errors."], "members": [{"member": "bare MgO(100)", "note": "1s of C in HCOOH, bonded to H and 2 O, and to O of the surface; counted from free HCOOH's C bonded to H and 2 O", "r²SCAN": -2.51, "HSE06": -2.57, "PBEsol": -2.47}, {"member": "bare anatase TiO₂(101)", "note": "1s of C in HCOOH, bonded to H and 2 O; counted from free HCOOH's C bonded to H and 2 O; its own record has a doubt. Its energy was slow to settle, probably as electrons drifted into a level that the hole pulls down, so every functional's value may include some or all of that transfer.", "PBEsol": -0.92}, {"member": "bare Cu₂O(111)", "note": "1s of C in HCOOH, bonded to H and 2 O; counted from free HCOOH's C bonded to H and 2 O; its own record has a doubt; its sort is unchecked against measurements. Its energy was slow to settle, probably as electrons drifted into a level that the hole pulls down, so every functional's value may include some or all of that transfer.", "r²SCAN": -2.68, "HSE06": -2.22, "PBEsol": -2.66}, {"member": "bare wurtzite ZnO(10-10)", "note": "1s of C in HCOOH, bonded to H and 2 O, and to O of the surface; counted from free HCOOH's C bonded to H and 2 O", "r²SCAN": -1.8, "HSE06": -1.84, "PBEsol": -1.81}, {"member": "bare β-Ga₂O₃(010)", "note": "1s of C in HCOOH, bonded to H and 2 O, and to O of the surface; counted from free HCOOH's C bonded to H and 2 O; its sort is unchecked against measurements", "r²SCAN": -0.95, "HSE06": -1.01, "PBEsol": -0.94}, {"member": "bare bixbyite Y₂O₃(111)", "note": "1s of C in HCOOH, bonded to H and 2 O, and to O of the surface; counted from free HCOOH's C bonded to H and 2 O; its sort is unchecked against measurements", "r²SCAN": -2.29, "HSE06": -2.3, "PBEsol": -2.27}, {"member": "bare monoclinic ZrO₂(-111)", "note": "1s of C in HCOOH, bonded to H and 2 O, and to O of the surface; counted from free HCOOH's C bonded to H and 2 O; its sort is unchecked against measurements", "r²SCAN": -1.27, "HSE06": -1.29, "PBEsol": -1.26}, {"member": "bare bixbyite In₂O₃(111)", "note": "1s of C in HCOOH, bonded to H and 2 O, and to O of the surface; counted from free HCOOH's C bonded to H and 2 O", "r²SCAN": -2.44, "HSE06": -2.57, "PBEsol": -2.33}, {"member": "bare hexagonal La₂O₃(0001)", "note": "1s of C in HCOOH, bonded to H and 2 O, and to O of the surface; counted from free HCOOH's C bonded to H and 2 O; its own record has a doubt; its sort is unchecked against measurements. Its energy was slow to settle, as La₂O₃'s is without a hole too.", "r²SCAN": -2.58, "HSE06": -2.57, "PBEsol": -2.56}, {"member": "bare monoclinic HfO₂(-111)", "note": "1s of C in HCOOH, bonded to H and 2 O, and to O of the surface; counted from free HCOOH's C bonded to H and 2 O; its sort is unchecked against measurements", "r²SCAN": -1.38, "HSE06": -1.38, "PBEsol": -1.37}]}, {"quantity": "shift from free HCOOH's O bonded to H and C, in eV", "methods_and_checks": ["Plane-wave PAW DFT in VASP 6.6.1, as the difference of total energies with and without a core hole, corrected on a surface for the hole's periodic images. Each functional takes the same structure, which r²SCAN+rVV10 in our DFT code relaxed, mostly from a learned potential's proposal. Each element's binding energies are tied to one measured line, so the functionals' agreement on their size shows little, and it's their changes between members that test them. The runs have a frozen core, and on our test molecules r²SCAN's 2p shifts of Al, Si, P and S were on average 6 to 7% larger than all-electron PySCF's, by up to 0.6 eV, and some metals' were off by as large a share or more. A small shift whose initial- and final-state parts nearly cancel can be off by a larger one. A member with unlike atoms of an element gives the sort that its note names. Unless the quantity names an element, that atom can be of another element from one member to the next, as the one that binds comes first. Outside metals each face has its own zero, its vacuum level, so a change of binding energy between faces includes that of their potentials, and spectra wouldn't show it as it stands. Members can differ in their site and coverage, and their own records have the known errors."], "members": [{"member": "bare MgO(100)", "note": "1s of O in HCOOH, bonded to H and C, and to Mg of the surface; counted from free HCOOH's O bonded to H and C", "r²SCAN": -3.56, "HSE06": -3.61, "PBEsol": -3.54}, {"member": "bare α-Al₂O₃(0001)", "note": "1s of O in HCOOH, bonded to H and C; counted from free HCOOH's O bonded to H and C; its own record has a doubt. Its energy was slow to settle, probably as electrons drifted into a level that the hole pulls down, so every functional's value may include some or all of that transfer. Its values, but for PBEsol's, are from a second start, which stops sooner, with less transfer of electrons, and where a transfer is real the first may be the better.", "HSE06": 0.73, "PBEsol": 0.46}, {"member": "bare anatase TiO₂(101)", "note": "1s of O in HCOOH, bonded to H and C; counted from free HCOOH's O bonded to H and C", "r²SCAN": -1.57, "HSE06": -1.52, "PBEsol": -1.65}, {"member": "bare Cu₂O(111)", "note": "1s of O in HCOOH, bonded to H and C; counted from free HCOOH's O bonded to H and C; its own record has a doubt; its sort is unchecked against measurements. Its energy was slow to settle, probably as electrons drifted into a level that the hole pulls down, so every functional's value may include some or all of that transfer.", "r²SCAN": -2.85, "HSE06": -2.81, "PBEsol": -2.84}, {"member": "bare wurtzite ZnO(10-10)", "note": "1s of O in HCOOH, bonded to H and C; counted from free HCOOH's O bonded to H and C", "r²SCAN": -2.82, "HSE06": -2.8, "PBEsol": -2.85}, {"member": "bare β-Ga₂O₃(010)", "note": "1s of O in HCOOH, bonded to H and C; counted from free HCOOH's O bonded to H and C; its sort is unchecked against measurements", "r²SCAN": -2.96, "HSE06": -2.98, "PBEsol": -2.95}, {"member": "bare bixbyite Y₂O₃(111)", "note": "1s of O in HCOOH, bonded to H and C, and to Y of the surface; counted from free HCOOH's O bonded to H and C; its sort is unchecked against measurements", "r²SCAN": -3.34, "HSE06": -3.31, "PBEsol": -3.33}, {"member": "bare monoclinic ZrO₂(-111)", "note": "1s of O in HCOOH, bonded to H and C, and to Zr of the surface; counted from free HCOOH's O bonded to H and C; its sort is unchecked against measurements", "r²SCAN": -2.25, "HSE06": -2.2, "PBEsol": -2.24}, {"member": "bare bixbyite In₂O₃(111)", "note": "1s of O in HCOOH, bonded to H and C; counted from free HCOOH's O bonded to H and C", "r²SCAN": -3.57, "HSE06": -3.62, "PBEsol": -3.51}, {"member": "bare hexagonal La₂O₃(0001)", "note": "1s of O in HCOOH, bonded to H and C, and to 2 La of the surface; counted from free HCOOH's O bonded to H and C; its own record has a doubt; its sort is unchecked against measurements. Its energy was slow to settle, as La₂O₃'s is without a hole too.", "r²SCAN": -3.76, "HSE06": -3.74, "PBEsol": -3.73}, {"member": "bare monoclinic HfO₂(-111)", "note": "1s of O in HCOOH, bonded to H and C, and to Hf of the surface; counted from free HCOOH's O bonded to H and C; its sort is unchecked against measurements", "r²SCAN": -2.52, "HSE06": -2.49, "PBEsol": -2.5}]}, {"quantity": "shift from the substrate's own line, of a surface atom that the species has changed, in eV", "methods_and_checks": ["Plane-wave PAW DFT in VASP 6.6.1, as the difference of total energies with and without a core hole, corrected on a surface for the hole's periodic images. Each functional takes the same structure, which r²SCAN+rVV10 in our DFT code relaxed, mostly from a learned potential's proposal. Each element's binding energies are tied to one measured line, so the functionals' agreement on their size shows little, and it's their changes between members that test them. The runs have a frozen core, and on our test molecules r²SCAN's 2p shifts of Al, Si, P and S were on average 6 to 7% larger than all-electron PySCF's, by up to 0.6 eV, and some metals' were off by as large a share or more. A small shift whose initial- and final-state parts nearly cancel can be off by a larger one. A member with unlike atoms of an element gives the sort that its note names. Unless the quantity names an element, that atom can be of another element from one member to the next, as the one that binds comes first. Outside metals each face has its own zero, its vacuum level, so a change of binding energy between faces includes that of their potentials, and spectra wouldn't show it as it stands. Members can differ in their site and coverage, and their own records have the known errors."], "members": [{"member": "bare MgO(100)", "note": "2p3/2 of surface Mg bonded to 5 O, and to O of the species", "r²SCAN": 0.49, "HSE06": 0.52, "PBEsol": 0.5}, {"member": "bare α-Al₂O₃(0001)", "note": "2p3/2 of surface Al bonded to 3 O, and to O of the species", "r²SCAN": -0.04, "HSE06": 0.02, "PBEsol": 0.08}, {"member": "bare anatase TiO₂(101)", "note": "2p3/2 of surface Ti bonded to 5 O, and to O of the species", "r²SCAN": 0.14, "HSE06": 0.13, "PBEsol": 0.13}, {"member": "bare Cu₂O(111)", "note": "2p3/2 of surface Cu bonded to O, and to O of the species; its own record has a doubt; its sort is unchecked against measurements", "r²SCAN": 0.21, "HSE06": 0.2, "PBEsol": 0.22}, {"member": "bare wurtzite ZnO(10-10)", "note": "2p3/2 of surface Zn bonded to 3 O, and to O of the species", "r²SCAN": 0.1, "HSE06": 0.08, "PBEsol": 0.14}, {"member": "bare β-Ga₂O₃(010)", "note": "2p3/2 of surface Ga bonded to 3 O, and to O of the species; its sort is unchecked against measurements", "r²SCAN": 0.25, "HSE06": 0.25, "PBEsol": 0.28}, {"member": "bare bixbyite Y₂O₃(111)", "note": "3d5/2 of surface Y bonded to 5 O, and to O of the species; its sort is unchecked against measurements", "r²SCAN": 0.21, "HSE06": 0.24, "PBEsol": 0.18}, {"member": "bare monoclinic ZrO₂(-111)", "note": "3d5/2 of surface Zr bonded to 6 O, and to O of the species; its sort is unchecked against measurements", "r²SCAN": -0.08, "HSE06": -0.08, "PBEsol": -0.07}, {"member": "bare bixbyite In₂O₃(111)", "note": "3d5/2 of surface In bonded to 5 O, and to O of the species", "r²SCAN": -0.28, "HSE06": -0.31, "PBEsol": -0.22}, {"member": "bare hexagonal La₂O₃(0001)", "note": "1s of surface O bonded to 2 La, and to C of the species; its own record has a doubt; its sort is unchecked against measurements. Its energy was slow to settle, as La₂O₃'s is without a hole too.", "r²SCAN": 2.03, "HSE06": 2.07, "PBEsol": 1.87}, {"member": "bare monoclinic HfO₂(-111)", "note": "4f7/2 of surface Hf bonded to 6 O, and to O of the species; its sort is unchecked against measurements", "r²SCAN": 0.05, "HSE06": 0.07, "PBEsol": 0.05}], "agreement": {"margin": 0.1, "all methods": {"on_each_member's_sign": {"agree": 7, "disagree": 0, "too_close_to_tell": 4}, "on_each_pair's_order": {"agree": 40, "disagree": 0, "too_close_to_tell": 15}}, "HSE06 against r²SCAN": {"on_each_member's_sign": {"agree": 7, "disagree": 0, "too_close_to_tell": 4}, "on_each_pair's_order": {"agree": 44, "disagree": 0, "too_close_to_tell": 11}, "mean_difference": 0.01, "mean_absolute_difference_as_percent_of_the_mean_size": 6.4, "mean_absolute_difference_in_changes_between_members_as_percent_of_their_mean_size": 6.0}, "PBEsol against r²SCAN": {"on_each_member's_sign": {"agree": 7, "disagree": 0, "too_close_to_tell": 4}, "on_each_pair's_order": {"agree": 40, "disagree": 0, "too_close_to_tell": 15}, "mean_difference": 0.00727, "mean_absolute_difference_as_percent_of_the_mean_size": 12.4, "mean_absolute_difference_in_changes_between_members_as_percent_of_their_mean_size": 13.0}}}]}